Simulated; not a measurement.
{"material": "amorphous Ga₀.₆Hf₀.₄O₁.₂₄N₀.₃₁ on GaN", "family": "amorphous insulators on GaN and silicon carbide", "design": {"channel": "GaN", "host": "Ga", "guest": "Hf", "share": 0.4, "nitrogen": 0.2}, "what": "one periodic stack of amorphous Ga₀.₆Hf₀.₄O₁.₂₄N₀.₃₁ and GaN(0001), with two interfaces", "formula": "Ga148Hf19H18N136O65", "method": "Quenched from the melt with the learned potential PET-MAD, and partly relaxed in r²SCAN with the channel's inner planes held. The barriers use this stack's line-up, HSE06 edges for the channel, and dielectric-dependent PBE0 edges for the vibrating glass. The channel is two mirrored halves, whose backs are capped with hydrogen and face each other across a gap.", "check_against_measurements": {"summary": "Barriers for holes were compared with 18 photoemission values from three groups, mostly of simple oxides on GaN. A change of insulator within one group's values was 0.63 eV off, against 1.03 eV for predicting no change, but among the metal oxides alone it was hardly better than predicting no change. Barriers for electrons failed the same check (1.6 eV off, no better than no change), and oxynitrides, the interface's own dipole and the other properties are unchecked.", "properties": {"barrier for holes": {"bar": "missed, with an error in a change of 0.63 eV, where 0.5 was allowed and predicting no change gives 1.03", "least_change_taken_as_resolved": "0.65 eV"}}, "failed": {"barrier for electrons": "an error in a change of 1.63 eV, against a bar of 0.50 and 1.60 for predicting no change"}}, "known_limit": "Against 12 measured cases on GaN and SiC, ten of this method's conduction edges were within about 0.8 eV, as often high as low. MgO's was about 3 eV too low, and that of an oxide of Al and Ti 1.5 eV too high. So a change in the barrier for electrons between insulators was no better than predicting none.", "caveats": ["By our own rule, a cell is partly crystallised if its cations' strongest Bragg peak is over half a perfect crystal's. Glassy ones have 0.15 to 0.4 of it, and some lie between.", "The hybrid's gaps of these glasses can miss those of real films by about 2 eV either way. Silica's is 9.9 eV against a measured 8.9 (Afanas'ev and Stesmans, 2000), and MgO's barriers on GaN are 2.3 eV for holes and 0.1 for electrons, against a measured 1.2 and 2.8 (Supardan and colleagues, 2019)."], "against_photoemission": "This very pair wasn't compared. In the check's Ga₂O₃ on GaN, the insulator's conduction edge over the channel's valence edge is 0.38 eV below one group's measured value, and the barrier for holes is within 0.1 eV of one group's measured value. Nitrogen moves the valence edge, and this design may miss by another amount.", "quench_ps": 13.8, "partly_crystallised": false, "strongest_bragg_peak_of_the_cations": 0.268, "barriers_ev": {"electrons": 0.822, "holes": 0.654}, "r2scan_gap_at_one_k_point_ev": 1.743, "largest_force_left_ev_angstrom": 0.047, "structure_from_learned_potential": {"lattice_angstrom": [[9.567, 5.524, 0.0], [-9.567, 5.524, 0.0], [0.0, 0.0, 46.437]], "sites_fractional": [["Ga", 0.0023, 0.5006, 0.6036], ["Ga", 0.1653, 0.8345, 0.5963], ["Ga", 0.0026, 0.0054, 0.6041], ["Ga", 0.1684, 0.3363, 0.6043], ["Ga", 0.3354, 0.6718, 0.6072], ["Ga", 0.3355, 0.1687, 0.6039], ["Ga", 0.498, 0.4983, 0.6033], ["Ga", 0.668, 0.8341, 0.6041], ["Ga", 0.504, 0.0027, 0.6045], ["Ga", 0.6662, 0.3329, 0.6044], ["Ga", 0.8314, 0.6665, 0.6042], ["Ga", 0.8328, 0.1661, 0.6029], ["N", 0.1682, 0.6681, 0.5905], ["N", 0.3353, 0.0012, 0.5907], ["N", 0.1701, 0.1701, 0.5904], ["N", 0.3331, 0.5049, 0.5906], ["N", 0.4996, 0.8349, 0.5908], ["N", 0.5015, 0.3339, 0.59], ["N", 0.6647, 0.6657, 0.59], ["N", 0.8343, 0.0007, 0.5898], ["N", 0.6665, 0.1676, 0.5895], ["N", 0.8349, 0.501, 0.5909], ["N", 0.9995, 0.8358, 0.5896], ["N", 0.0009, 0.3332, 0.5901], ["Ga", 0.1675, 0.6648, 0.5477], ["Ga", 0.3358, 0.0022, 0.5475], ["Ga", 0.1671, 0.1674, 0.5484], ["Ga", 0.3332, 0.5009, 0.5487], ["Ga", 0.4998, 0.8331, 0.5488], ["Ga", 0.5009, 0.334, 0.5482], ["Ga", 0.6661, 0.6665, 0.5483], ["Ga", 0.8331, 0.9999, 0.5481], ["Ga", 0.6668, 0.1669, 0.548], ["Ga", 0.8331, 0.5, 0.5486], ["Ga", 0.998, 0.8337, 0.5473], ["Ga", 0.0002, 0.3327, 0.5482], ["N", 0.0, 0.5, 0.5345], ["N", 0.1667, 0.8333, 0.5345], ["N", 0.0, 0.0, 0.5345], ["N", 0.1667, 0.3333, 0.5345], ["N", 0.3333, 0.6667, 0.5345], ["N", 0.3333, 0.1667, 0.5345], ["N", 0.5, 0.5, 0.5345], ["N", 0.6667, 0.8333, 0.5345], ["N", 0.5, 0.0, 0.5345], ["N", 0.6667, 0.3333, 0.5345], ["N", 0.8333, 0.6667, 0.5345], ["N", 0.8333, 0.1667, 0.5345], ["Ga", 0.0, 0.5, 0.4923], ["Ga", 0.1667, 0.8333, 0.4923], ["Ga", 0.0, 0.0, 0.4923], ["Ga", 0.1667, 0.3333, 0.4923], ["Ga", 0.3333, 0.6667, 0.4923], ["Ga", 0.3333, 0.1667, 0.4923], ["Ga", 0.5, 0.5, 0.4923], ["Ga", 0.6667, 0.8333, 0.4923], ["Ga", 0.5, 0.0, 0.4923], ["Ga", 0.6667, 0.3333, 0.4923], ["Ga", 0.8333, 0.6667, 0.4923], ["Ga", 0.8333, 0.1667, 0.4923], ["N", 0.1667, 0.6667, 0.4786], ["N", 0.3333, 1.0, 0.4786], ["N", 0.1667, 0.1667, 0.4786], ["N", 0.3333, 0.5, 0.4786], ["N", 0.5, 0.8333, 0.4786], ["N", 0.5, 0.3333, 0.4786], ["N", 0.6667, 0.6667, 0.4786], ["N", 0.8333, 1.0, 0.4786], ["N", 0.6667, 0.1667, 0.4786], ["N", 0.8333, 0.5, 0.4786], ["N", 0.0, 0.8333, 0.4786], ["N", 1.0, 0.3333, 0.4786], ["Ga", 0.1667, 0.6667, 0.4364], ["Ga", 0.3333, 1.0, 0.4364], ["Ga", 0.1667, 0.1667, 0.4364], ["Ga", 0.3333, 0.5, 0.4364], ["Ga", 0.5, 0.8333, 0.4364], ["Ga", 0.5, 0.3333, 0.4364], ["Ga", 0.6667, 0.6667, 0.4364], ["Ga", 0.8333, 1.0, 0.4364], ["Ga", 0.6667, 0.1667, 0.4364], ["Ga", 0.8333, 0.5, 0.4364], ["Ga", 0.0, 0.8333, 0.4364], ["Ga", 1.0, 0.3333, 0.4364], ["N", 0.0, 0.5, 0.4226], ["N", 0.1667, 0.8333, 0.4226], ["N", 0.0, 0.0, 0.4226], ["N", 0.1667, 0.3333, 0.4226], ["N", 0.3333, 0.6667, 0.4226], ["N", 0.3333, 0.1667, 0.4226], ["N", 0.5, 0.5, 0.4226], ["N", 0.6667, 0.8333, 0.4226], ["N", 0.5, 0.0, 0.4226], ["N", 0.6667, 0.3333, 0.4226], ["N", 0.8333, 0.6667, 0.4226], ["N", 0.8333, 0.1667, 0.4226], ["Ga", 0.0, 0.5, 0.3805], ["Ga", 0.1667, 0.8333, 0.3805], ["Ga", 0.0, 0.0, 0.3805], ["Ga", 0.1667, 0.3333, 0.3805], ["Ga", 0.3333, 0.6667, 0.3805], ["Ga", 0.3333, 0.1667, 0.3805], ["Ga", 0.5, 0.5, 0.3805], ["Ga", 0.6667, 0.8333, 0.3805], ["Ga", 0.5, 0.0, 0.3805], ["Ga", 0.6667, 0.3333, 0.3805], ["Ga", 0.8333, 0.6667, 0.3805], ["Ga", 0.8333, 0.1667, 0.3805], ["N", 0.1667, 0.6667, 0.3667], ["N", 0.3333, 1.0, 0.3667], ["N", 0.1667, 0.1667, 0.3667], ["N", 0.3333, 0.5, 0.3667], ["N", 0.5, 0.8333, 0.3667], ["N", 0.5, 0.3333, 0.3667], ["N", 0.6667, 0.6667, 0.3667], ["N", 0.8333, 1.0, 0.3667], ["N", 0.6667, 0.1667, 0.3667], ["N", 0.8333, 0.5, 0.3667], ["N", 0.0, 0.8333, 0.3667], ["N", 1.0, 0.3333, 0.3667], ["H", 0.3333, 1.0, 0.3447], ["H", 0.1667, 0.1667, 0.3447], ["H", 0.3333, 0.5, 0.3447], ["H", 0.5, 0.8333, 0.3447], ["H", 0.6667, 0.6667, 0.3447], ["H", 0.6667, 0.1667, 0.3447], ["H", 0.8333, 0.5, 0.3447], ["H", 0.0, 0.8333, 0.3447], ["H", 1.0, 0.3333, 0.3447], ["Ga", 0.0007, 0.4929, 0.0008], ["Ga", 0.1647, 0.825, 0.0009], ["Ga", 0.0053, 0.9962, 0.9994], ["Ga", 0.1691, 0.3293, 0.0012], ["Ga", 0.3368, 0.6633, 0.0007], ["Ga", 0.3338, 0.1628, 0.0025], ["Ga", 0.5032, 0.5009, 0.0011], ["Ga", 0.6701, 0.831, 0.9986], ["Ga", 0.5034, 0.9994, 0.0001], ["Ga", 0.6669, 0.3325, 0.9997], ["Ga", 0.8317, 0.6602, 0.9986], ["Ga", 0.8326, 0.1645, 0.9968], ["N", 0.1681, 0.6609, 0.0141], ["N", 0.3332, 0.9935, 0.0135], ["N", 0.1659, 0.1622, 0.0147], ["N", 0.3339, 0.4975, 0.0147], ["N", 0.5043, 0.8331, 0.0132], ["N", 0.501, 0.3311, 0.0145], ["N", 0.6706, 0.6674, 0.0143], ["N", 0.837, 0.9992, 0.0116], ["N", 0.6672, 0.1654, 0.0132], ["N", 0.8348, 0.4957, 0.0138], ["N", 0.9997, 0.8276, 0.0136], ["N", 0.9995, 0.3262, 0.0134], ["Ga", 0.1668, 0.6657, 0.0561], ["Ga", 0.3334, 0.9988, 0.056], ["Ga", 0.1659, 0.1659, 0.0564], ["Ga", 0.3336, 0.4998, 0.0563], ["Ga", 0.5012, 0.8335, 0.0556], ["Ga", 0.5008, 0.3335, 0.0562], ["Ga", 0.6678, 0.6672, 0.0558], ["Ga", 0.8339, 0.0003, 0.0547], ["Ga", 0.6674, 0.167, 0.0554], ["Ga", 0.8334, 0.4997, 0.0557], ["Ga", 0.9994, 0.8323, 0.0557], ["Ga", 0.9994, 0.3319, 0.0556], ["N", 0.0, 0.5, 0.0697], ["N", 0.1667, 0.8333, 0.0697], ["N", 0.0, 0.0, 0.0697], ["N", 0.1667, 0.3333, 0.0697], ["N", 0.3333, 0.6667, 0.0697], ["N", 0.3333, 0.1667, 0.0697], ["N", 0.5, 0.5, 0.0697], ["N", 0.6667, 0.8333, 0.0697], ["N", 0.5, 0.0, 0.0697], ["N", 0.6667, 0.3333, 0.0697], ["N", 0.8333, 0.6667, 0.0697], ["N", 0.8333, 0.1667, 0.0697], ["Ga", 0.0, 0.5, 0.1119], ["Ga", 0.1667, 0.8333, 0.1119], ["Ga", 0.0, 0.0, 0.1119], ["Ga", 0.1667, 0.3333, 0.1119], ["Ga", 0.3333, 0.6667, 0.1119], ["Ga", 0.3333, 0.1667, 0.1119], ["Ga", 0.5, 0.5, 0.1119], ["Ga", 0.6667, 0.8333, 0.1119], ["Ga", 0.5, 0.0, 0.1119], ["Ga", 0.6667, 0.3333, 0.1119], ["Ga", 0.8333, 0.6667, 0.1119], ["Ga", 0.8333, 0.1667, 0.1119], ["N", 0.1667, 0.6667, 0.1256], ["N", 0.3333, 1.0, 0.1256], ["N", 0.1667, 0.1667, 0.1256], ["N", 0.3333, 0.5, 0.1256], ["N", 0.5, 0.8333, 0.1256], ["N", 0.5, 0.3333, 0.1256], ["N", 0.6667, 0.6667, 0.1256], ["N", 0.8333, 1.0, 0.1256], ["N", 0.6667, 0.1667, 0.1256], ["N", 0.8333, 0.5, 0.1256], ["N", 0.0, 0.8333, 0.1256], ["N", 1.0, 0.3333, 0.1256], ["Ga", 0.1667, 0.6667, 0.1678], ["Ga", 0.3333, 1.0, 0.1678], ["Ga", 0.1667, 0.1667, 0.1678], ["Ga", 0.3333, 0.5, 0.1678], ["Ga", 0.5, 0.8333, 0.1678], ["Ga", 0.5, 0.3333, 0.1678], ["Ga", 0.6667, 0.6667, 0.1678], ["Ga", 0.8333, 1.0, 0.1678], ["Ga", 0.6667, 0.1667, 0.1678], ["Ga", 0.8333, 0.5, 0.1678], ["Ga", 0.0, 0.8333, 0.1678], ["Ga", 1.0, 0.3333, 0.1678], ["N", 0.0, 0.5, 0.1816], ["N", 0.1667, 0.8333, 0.1816], ["N", 0.0, 0.0, 0.1816], ["N", 0.1667, 0.3333, 0.1816], ["N", 0.3333, 0.6667, 0.1816], ["N", 0.3333, 0.1667, 0.1816], ["N", 0.5, 0.5, 0.1816], ["N", 0.6667, 0.8333, 0.1816], ["N", 0.5, 0.0, 0.1816], ["N", 0.6667, 0.3333, 0.1816], ["N", 0.8333, 0.6667, 0.1816], ["N", 0.8333, 0.1667, 0.1816], ["Ga", 0.0, 0.5, 0.2237], ["Ga", 0.1667, 0.8333, 0.2237], ["Ga", 0.0, 0.0, 0.2237], ["Ga", 0.1667, 0.3333, 0.2237], ["Ga", 0.3333, 0.6667, 0.2237], ["Ga", 0.3333, 0.1667, 0.2237], ["Ga", 0.5, 0.5, 0.2237], ["Ga", 0.6667, 0.8333, 0.2237], ["Ga", 0.5, 0.0, 0.2237], ["Ga", 0.6667, 0.3333, 0.2237], ["Ga", 0.8333, 0.6667, 0.2237], ["Ga", 0.8333, 0.1667, 0.2237], ["N", 0.1667, 0.6667, 0.2375], ["N", 0.3333, 1.0, 0.2375], ["N", 0.1667, 0.1667, 0.2375], ["N", 0.3333, 0.5, 0.2375], ["N", 0.5, 0.8333, 0.2375], ["N", 0.5, 0.3333, 0.2375], ["N", 0.6667, 0.6667, 0.2375], ["N", 0.8333, 1.0, 0.2375], ["N", 0.6667, 0.1667, 0.2375], ["N", 0.8333, 0.5, 0.2375], ["N", 0.0, 0.8333, 0.2375], ["N", 1.0, 0.3333, 0.2375], ["H", 0.3333, 1.0, 0.2595], ["H", 0.1667, 0.1667, 0.2595], ["H", 0.3333, 0.5, 0.2595], ["H", 0.5, 0.8333, 0.2595], ["H", 0.6667, 0.6667, 0.2595], ["H", 0.6667, 0.1667, 0.2595], ["H", 0.8333, 0.5, 0.2595], ["H", 0.0, 0.8333, 0.2595], ["H", 1.0, 0.3333, 0.2595], ["Hf", 0.8425, 0.3475, 0.6657], ["O", 0.3374, 0.4829, 0.6909], ["Hf", 0.8487, 0.843, 0.9333], ["O", 0.5922, 0.4002, 0.7945], ["Hf", 0.8497, 0.8711, 0.7765], ["O", 0.626, 0.1653, 0.7966], ["O", 0.8776, 0.4536, 0.7927], ["O", 0.1867, 0.3314, 0.961], ["O", 0.5069, 0.0056, 0.9584], ["O", 0.815, 0.1702, 0.9578], ["O", 0.3565, 0.6783, 0.9606], ["O", 0.0028, 0.0044, 0.643], ["Ga", 0.0433, 0.0654, 0.8819], ["O", 0.1832, 0.1614, 0.9106], ["O", 0.5705, 0.9847, 0.7402], ["Ga", 0.1113, 0.7355, 0.7653], ["Hf", 0.6304, 0.8318, 0.728], ["Ga", 0.1863, 0.0329, 0.9374], ["O", 0.9991, 0.3167, 0.688], ["Ga", 0.6449, 0.4837, 0.9393], ["N", 0.3271, 0.6667, 0.6482], ["O", 0.8784, 0.2167, 0.7996], ["O", 0.0331, 0.3474, 0.9004], ["O", 0.134, 0.4276, 0.8109], ["O", 0.8996, 0.0562, 0.7522], ["Ga", 0.7668, 0.3441, 0.8805], ["O", 0.4749, 0.4817, 0.6434], ["Ga", 0.7784, 0.5285, 0.7755], ["O", 0.7543, 0.7555, 0.7415], ["O", 0.6595, 0.3292, 0.9592], ["O", 0.6647, 0.1851, 0.6916], ["N", 0.2353, 0.7832, 0.8614], ["Ga", 0.2768, 0.8382, 0.8239], ["Ga", 0.1688, 0.4907, 0.6666], ["O", 0.3174, 0.1616, 0.9631], ["O", 0.8267, 0.6692, 0.8504], ["Ga", 0.4086, 0.9887, 0.7309], ["N", 0.3395, 0.967, 0.6913], ["O", 0.1735, 0.641, 0.9164], ["N", 0.468, 0.567, 0.806], ["Ga", 0.7285, 0.3214, 0.7226], ["O", 0.4667, 0.2847, 0.6923], ["O", 0.6933, 0.4496, 0.7405], ["O", 0.3502, 0.1731, 0.6436], ["Ga", 0.3533, 0.3317, 0.9463], ["O", 0.8364, 0.5006, 0.9038], ["N", 0.9954, 0.7894, 0.9096], ["Ga", 0.4963, 0.7278, 0.7857], ["O", 0.2559, 0.5187, 0.8621], ["O", 0.02, 0.9731, 0.9593], ["N", 0.6715, 0.8823, 0.7797], ["Ga", 0.1599, 0.8681, 0.8844], ["O", 0.8805, 0.3163, 0.854], ["Ga", 0.2604, 0.5487, 0.7302], ["O", 0.0169, 0.489, 0.9604], ["O", 0.8806, 0.9705, 0.9011], ["Hf", 0.3121, 0.3033, 0.6695], ["O", 0.1807, 0.3421, 0.6443], ["Hf", 0.1378, 0.4452, 0.9333], ["Hf", 0.0193, 0.396, 0.7766], ["Ga", 0.1598, 0.9543, 0.7055], ["O", 0.4443, 0.7781, 0.9078], ["O", 0.1489, 0.5921, 0.7593], ["O", 0.0126, 0.4856, 0.6434], ["O", 0.6699, 0.3164, 0.6436], ["Hf", 0.2161, 0.1162, 0.8316], ["Hf", 0.5156, 0.6612, 0.933], ["Ga", 0.824, 0.661, 0.8897], ["O", 0.335, 0.0207, 0.8127], ["O", 0.3266, 0.2344, 0.7962], ["N", 0.1392, 0.2275, 0.8558], ["O", 0.6878, 0.3722, 0.8458], ["Ga", 0.2878, 0.6791, 0.8826], ["O", 0.1651, 0.8004, 0.9604], ["Ga", 0.3259, 0.7894, 0.6789], ["Hf", 0.5067, 0.6484, 0.6666], ["Hf", 0.6728, 0.0016, 0.6668], ["O", 0.0976, 0.7564, 0.8052], ["O", 0.8349, 0.2648, 0.7439], ["O", 0.2197, 0.8916, 0.7431], ["Hf", 0.6397, 0.5247, 0.8314], ["O", 0.7815, 0.6762, 0.7983], ["O", 0.4995, 0.4882, 0.8597], ["Ga", 0.3073, 0.5561, 0.8235], ["O", 0.329, 0.486, 0.915], ["Ga", 0.428, 0.4158, 0.7823], ["O", 0.3672, 0.192, 0.8629], ["O", 0.1237, 0.3593, 0.7423], ["Ga", 0.4635, 0.1749, 0.7904], ["N", 0.4732, 0.3361, 0.9144], ["O", 0.8371, 0.4745, 0.6962], ["O", 0.5132, 0.8226, 0.6919], ["Ga", 0.3681, 0.2515, 0.7277], ["O", 0.012, 0.9601, 0.8038], ["N", 0.0892, 0.9433, 0.857], ["Hf", 0.8214, 0.6432, 0.7148], ["O", 0.8028, 0.9919, 0.6975], ["O", 0.203, 0.6203, 0.6992], ["Ga", 0.4843, 0.1483, 0.6685], ["Ga", 0.441, 0.1628, 0.8995], ["O", 0.8145, 0.1642, 0.643], ["O", 0.8376, 0.6908, 0.6424], ["Ga", 0.7803, 0.3052, 0.8196], ["Hf", 0.7323, 0.0925, 0.7715], ["O", 0.4405, 0.6836, 0.745], ["Hf", 0.9873, 0.6378, 0.9375], ["N", 0.5019, 0.502, 0.961], ["N", 0.3017, 0.9816, 0.9134], ["N", 0.182, 0.1523, 0.7065], ["Hf", 0.0082, 0.186, 0.7176], ["O", 0.6332, 0.1922, 0.9029], ["O", 0.3983, 0.4097, 0.7447], ["N", 0.829, 0.6424, 0.9581], ["O", 0.5119, 0.0142, 0.6448], ["N", 0.6776, 0.657, 0.9118], ["Ga", 0.0593, 0.3414, 0.8605], ["Ga", 0.6682, 0.1774, 0.9432], ["Hf", 0.8618, 0.8484, 0.6653], ["O", 0.6761, 0.8198, 0.9578], ["O", 0.6718, 0.6868, 0.6927], ["O", 0.4491, 0.1602, 0.7485], ["N", 0.6672, 0.8373, 0.6447], ["Hf", 0.3409, 0.354, 0.8831], ["Ga", 0.9828, 0.8065, 0.828], ["O", 0.3626, 0.7412, 0.8087], ["Hf", 0.3464, 0.8398, 0.9377], ["O", 0.9317, 0.6748, 0.7527], ["N", 0.9782, 0.819, 0.697]]}, "structure_after_r2scan": {"lattice_angstrom": [[9.567, 5.524, 0.0], [-9.567, 5.524, 0.0], [0.0, 0.0, 46.437]], "sites_fractional": [["Ga", 0.0005, 0.4998, 0.6041], ["Ga", 0.1642, 0.8337, 0.5969], ["Ga", 0.0021, 0.005, 0.6045], ["Ga", 0.1667, 0.3352, 0.6041], ["Ga", 0.3332, 0.67, 0.6076], ["Ga", 0.3353, 0.168, 0.6042], ["Ga", 0.497, 0.497, 0.603], ["Ga", 0.667, 0.8339, 0.6048], ["Ga", 0.5023, 0.0024, 0.6052], ["Ga", 0.6678, 0.3347, 0.6037], ["Ga", 0.8324, 0.6664, 0.6032], ["Ga", 0.8316, 0.166, 0.6038], ["N", 0.1667, 0.6671, 0.5907], ["N", 0.3345, 0.0004, 0.5908], ["N", 0.1698, 0.1694, 0.5905], ["N", 0.3317, 0.504, 0.5905], ["N", 0.4985, 0.8346, 0.5912], ["N", 0.5007, 0.3327, 0.5899], ["N", 0.6642, 0.6656, 0.5901], ["N", 0.8338, 0.0011, 0.5902], ["N", 0.6653, 0.1663, 0.5898], ["N", 0.8362, 0.5018, 0.59], ["N", 1.0, 0.8371, 0.5893], ["N", 0.999, 0.3325, 0.5904], ["Ga", 0.1672, 0.6647, 0.5479], ["Ga", 0.3358, 0.002, 0.5478], ["Ga", 0.167, 0.1673, 0.5486], ["Ga", 0.333, 0.5009, 0.5488], ["Ga", 0.4996, 0.8332, 0.5492], ["Ga", 0.5006, 0.3337, 0.5482], ["Ga", 0.6659, 0.6667, 0.5484], ["Ga", 0.833, 0.0001, 0.5485], ["Ga", 0.6667, 0.1665, 0.5483], ["Ga", 0.8337, 0.5, 0.5483], ["Ga", 0.9983, 0.834, 0.5473], ["Ga", 0.9997, 0.3325, 0.5484], ["N", 0.0, 0.5, 0.5345], ["N", 0.1667, 0.8333, 0.5345], ["N", 0.0, 0.0, 0.5345], ["N", 0.1667, 0.3333, 0.5345], ["N", 0.3333, 0.6667, 0.5345], ["N", 0.3333, 0.1667, 0.5345], ["N", 0.5, 0.5, 0.5345], ["N", 0.6667, 0.8333, 0.5345], ["N", 0.5, 0.0, 0.5345], ["N", 0.6667, 0.3333, 0.5345], ["N", 0.8333, 0.6667, 0.5345], ["N", 0.8333, 0.1667, 0.5345], ["Ga", 0.0, 0.5, 0.4923], ["Ga", 0.1667, 0.8333, 0.4923], ["Ga", 0.0, 0.0, 0.4923], ["Ga", 0.1667, 0.3333, 0.4923], ["Ga", 0.3333, 0.6667, 0.4923], ["Ga", 0.3333, 0.1667, 0.4923], ["Ga", 0.5, 0.5, 0.4923], ["Ga", 0.6667, 0.8333, 0.4923], ["Ga", 0.5, 0.0, 0.4923], ["Ga", 0.6667, 0.3333, 0.4923], ["Ga", 0.8333, 0.6667, 0.4923], ["Ga", 0.8333, 0.1667, 0.4923], ["N", 0.1667, 0.6667, 0.4786], ["N", 0.3333, 1.0, 0.4786], ["N", 0.1667, 0.1667, 0.4786], ["N", 0.3333, 0.5, 0.4786], ["N", 0.5, 0.8333, 0.4786], ["N", 0.5, 0.3333, 0.4786], ["N", 0.6667, 0.6667, 0.4786], ["N", 0.8333, 1.0, 0.4786], ["N", 0.6667, 0.1667, 0.4786], ["N", 0.8333, 0.5, 0.4786], ["N", 0.0, 0.8333, 0.4786], ["N", 1.0, 0.3333, 0.4786], ["Ga", 0.1667, 0.6667, 0.4364], ["Ga", 0.3333, 1.0, 0.4364], ["Ga", 0.1667, 0.1667, 0.4364], ["Ga", 0.3333, 0.5, 0.4364], ["Ga", 0.5, 0.8333, 0.4364], ["Ga", 0.5, 0.3333, 0.4364], ["Ga", 0.6667, 0.6667, 0.4364], ["Ga", 0.8333, 1.0, 0.4364], ["Ga", 0.6667, 0.1667, 0.4364], ["Ga", 0.8333, 0.5, 0.4364], ["Ga", 0.0, 0.8333, 0.4364], ["Ga", 1.0, 0.3333, 0.4364], ["N", 0.0, 0.5, 0.4226], ["N", 0.1667, 0.8333, 0.4226], ["N", 0.0, 0.0, 0.4226], ["N", 0.1667, 0.3333, 0.4226], ["N", 0.3333, 0.6667, 0.4226], ["N", 0.3333, 0.1667, 0.4226], ["N", 0.5, 0.5, 0.4226], ["N", 0.6667, 0.8333, 0.4226], ["N", 0.5, 0.0, 0.4226], ["N", 0.6667, 0.3333, 0.4226], ["N", 0.8333, 0.6667, 0.4226], ["N", 0.8333, 0.1667, 0.4226], ["Ga", 0.0, 0.5, 0.3805], ["Ga", 0.1667, 0.8333, 0.3805], ["Ga", 0.0, 0.0, 0.3805], ["Ga", 0.1667, 0.3333, 0.3805], ["Ga", 0.3333, 0.6667, 0.3805], ["Ga", 0.3333, 0.1667, 0.3805], ["Ga", 0.5, 0.5, 0.3805], ["Ga", 0.6667, 0.8333, 0.3805], ["Ga", 0.5, 0.0, 0.3805], ["Ga", 0.6667, 0.3333, 0.3805], ["Ga", 0.8333, 0.6667, 0.3805], ["Ga", 0.8333, 0.1667, 0.3805], ["N", 0.1667, 0.6667, 0.3667], ["N", 0.3333, 1.0, 0.3667], ["N", 0.1667, 0.1667, 0.3667], ["N", 0.3333, 0.5, 0.3667], ["N", 0.5, 0.8333, 0.3667], ["N", 0.5, 0.3333, 0.3667], ["N", 0.6667, 0.6667, 0.3667], ["N", 0.8333, 1.0, 0.3667], ["N", 0.6667, 0.1667, 0.3667], ["N", 0.8333, 0.5, 0.3667], ["N", 0.0, 0.8333, 0.3667], ["N", 1.0, 0.3333, 0.3667], ["H", 0.3333, 1.0, 0.3447], ["H", 0.1667, 0.1667, 0.3447], ["H", 0.3333, 0.5, 0.3447], ["H", 0.5, 0.8333, 0.3447], ["H", 0.6667, 0.6667, 0.3447], ["H", 0.6667, 0.1667, 0.3447], ["H", 0.8333, 0.5, 0.3447], ["H", 0.0, 0.8333, 0.3447], ["H", 1.0, 0.3333, 0.3447], ["Ga", 0.9992, 0.4953, 0.0008], ["Ga", 0.163, 0.8273, 0.001], ["Ga", 0.0043, 0.9989, 0.9999], ["Ga", 0.1671, 0.3321, 0.0013], ["Ga", 0.3359, 0.6668, 0.0011], ["Ga", 0.333, 0.1662, 0.0024], ["Ga", 0.5017, 0.5039, 0.0014], ["Ga", 0.6687, 0.8331, 0.9992], ["Ga", 0.5022, 0.0018, 0.0004], ["Ga", 0.6658, 0.3356, 0.9998], ["Ga", 0.8306, 0.6629, 0.9991], ["Ga", 0.8307, 0.1672, 0.9971], ["N", 0.1668, 0.6632, 0.0143], ["N", 0.3319, 0.9962, 0.0135], ["N", 0.165, 0.1652, 0.0149], ["N", 0.3323, 0.5002, 0.0149], ["N", 0.504, 0.8362, 0.0136], ["N", 0.5001, 0.334, 0.0146], ["N", 0.6693, 0.6697, 0.0146], ["N", 0.836, 0.0018, 0.0118], ["N", 0.666, 0.1681, 0.0135], ["N", 0.834, 0.4979, 0.0141], ["N", 0.9989, 0.8304, 0.014], ["N", 0.9979, 0.3287, 0.0135], ["Ga", 0.1666, 0.6659, 0.0561], ["Ga", 0.3333, 0.9992, 0.0559], ["Ga", 0.1658, 0.1663, 0.0564], ["Ga", 0.3332, 0.5001, 0.0563], ["Ga", 0.5012, 0.8339, 0.0557], ["Ga", 0.5007, 0.3339, 0.0562], ["Ga", 0.6676, 0.6676, 0.056], ["Ga", 0.8337, 0.0007, 0.0548], ["Ga", 0.6671, 0.1673, 0.0555], ["Ga", 0.8333, 0.4999, 0.0558], ["Ga", 0.9993, 0.8326, 0.0558], ["Ga", 0.9992, 0.3322, 0.0556], ["N", 0.0, 0.5, 0.0697], ["N", 0.1667, 0.8333, 0.0697], ["N", 0.0, 0.0, 0.0697], ["N", 0.1667, 0.3333, 0.0697], ["N", 0.3333, 0.6667, 0.0697], ["N", 0.3333, 0.1667, 0.0697], ["N", 0.5, 0.5, 0.0697], ["N", 0.6667, 0.8333, 0.0697], ["N", 0.5, 0.0, 0.0697], ["N", 0.6667, 0.3333, 0.0697], ["N", 0.8333, 0.6667, 0.0697], ["N", 0.8333, 0.1667, 0.0697], ["Ga", 0.0, 0.5, 0.1119], ["Ga", 0.1667, 0.8333, 0.1119], ["Ga", 0.0, 0.0, 0.1119], ["Ga", 0.1667, 0.3333, 0.1119], ["Ga", 0.3333, 0.6667, 0.1119], ["Ga", 0.3333, 0.1667, 0.1119], ["Ga", 0.5, 0.5, 0.1119], ["Ga", 0.6667, 0.8333, 0.1119], ["Ga", 0.5, 0.0, 0.1119], ["Ga", 0.6667, 0.3333, 0.1119], ["Ga", 0.8333, 0.6667, 0.1119], ["Ga", 0.8333, 0.1667, 0.1119], ["N", 0.1667, 0.6667, 0.1256], ["N", 0.3333, 1.0, 0.1256], ["N", 0.1667, 0.1667, 0.1256], ["N", 0.3333, 0.5, 0.1256], ["N", 0.5, 0.8333, 0.1256], ["N", 0.5, 0.3333, 0.1256], ["N", 0.6667, 0.6667, 0.1256], ["N", 0.8333, 1.0, 0.1256], ["N", 0.6667, 0.1667, 0.1256], ["N", 0.8333, 0.5, 0.1256], ["N", 0.0, 0.8333, 0.1256], ["N", 1.0, 0.3333, 0.1256], ["Ga", 0.1667, 0.6667, 0.1678], ["Ga", 0.3333, 1.0, 0.1678], ["Ga", 0.1667, 0.1667, 0.1678], ["Ga", 0.3333, 0.5, 0.1678], ["Ga", 0.5, 0.8333, 0.1678], ["Ga", 0.5, 0.3333, 0.1678], ["Ga", 0.6667, 0.6667, 0.1678], ["Ga", 0.8333, 1.0, 0.1678], ["Ga", 0.6667, 0.1667, 0.1678], ["Ga", 0.8333, 0.5, 0.1678], ["Ga", 0.0, 0.8333, 0.1678], ["Ga", 1.0, 0.3333, 0.1678], ["N", 0.0, 0.5, 0.1816], ["N", 0.1667, 0.8333, 0.1816], ["N", 0.0, 0.0, 0.1816], ["N", 0.1667, 0.3333, 0.1816], ["N", 0.3333, 0.6667, 0.1816], ["N", 0.3333, 0.1667, 0.1816], ["N", 0.5, 0.5, 0.1816], ["N", 0.6667, 0.8333, 0.1816], ["N", 0.5, 0.0, 0.1816], ["N", 0.6667, 0.3333, 0.1816], ["N", 0.8333, 0.6667, 0.1816], ["N", 0.8333, 0.1667, 0.1816], ["Ga", 0.0, 0.5, 0.2237], ["Ga", 0.1667, 0.8333, 0.2237], ["Ga", 0.0, 0.0, 0.2237], ["Ga", 0.1667, 0.3333, 0.2237], ["Ga", 0.3333, 0.6667, 0.2237], ["Ga", 0.3333, 0.1667, 0.2237], ["Ga", 0.5, 0.5, 0.2237], ["Ga", 0.6667, 0.8333, 0.2237], ["Ga", 0.5, 0.0, 0.2237], ["Ga", 0.6667, 0.3333, 0.2237], ["Ga", 0.8333, 0.6667, 0.2237], ["Ga", 0.8333, 0.1667, 0.2237], ["N", 0.1667, 0.6667, 0.2375], ["N", 0.3333, 1.0, 0.2375], ["N", 0.1667, 0.1667, 0.2375], ["N", 0.3333, 0.5, 0.2375], ["N", 0.5, 0.8333, 0.2375], ["N", 0.5, 0.3333, 0.2375], ["N", 0.6667, 0.6667, 0.2375], ["N", 0.8333, 1.0, 0.2375], ["N", 0.6667, 0.1667, 0.2375], ["N", 0.8333, 0.5, 0.2375], ["N", 0.0, 0.8333, 0.2375], ["N", 1.0, 0.3333, 0.2375], ["H", 0.3333, 1.0, 0.2595], ["H", 0.1667, 0.1667, 0.2595], ["H", 0.3333, 0.5, 0.2595], ["H", 0.5, 0.8333, 0.2595], ["H", 0.6667, 0.6667, 0.2595], ["H", 0.6667, 0.1667, 0.2595], ["H", 0.8333, 0.5, 0.2595], ["H", 0.0, 0.8333, 0.2595], ["H", 1.0, 0.3333, 0.2595], ["Hf", 0.8391, 0.3509, 0.6661], ["O", 0.3339, 0.4753, 0.6889], ["Hf", 0.8455, 0.8506, 0.9335], ["O", 0.5701, 0.3907, 0.7957], ["Hf", 0.8333, 0.8554, 0.7752], ["O", 0.6116, 0.1619, 0.798], ["O", 0.8568, 0.4523, 0.7941], ["O", 0.1812, 0.3384, 0.9614], ["O", 0.5021, 0.0104, 0.959], ["O", 0.8099, 0.1753, 0.9582], ["O", 0.357, 0.6905, 0.9614], ["O", 0.0007, 0.002, 0.6436], ["Ga", 0.037, 0.0769, 0.8824], ["O", 0.1771, 0.1717, 0.9112], ["O", 0.5548, 0.9881, 0.7425], ["Ga", 0.0883, 0.7424, 0.7678], ["Hf", 0.6069, 0.8352, 0.7304], ["Ga", 0.1828, 0.0435, 0.9375], ["O", 0.9966, 0.3169, 0.6892], ["Ga", 0.6389, 0.4898, 0.9393], ["N", 0.3215, 0.6631, 0.6485], ["O", 0.865, 0.2166, 0.8013], ["O", 0.0269, 0.3545, 0.8993], ["O", 0.1076, 0.4347, 0.8154], ["O", 0.888, 0.0546, 0.7541], ["Ga", 0.7577, 0.3483, 0.8814], ["O", 0.4708, 0.4781, 0.6425], ["Ga", 0.7547, 0.524, 0.7768], ["O", 0.7227, 0.7476, 0.7393], ["O", 0.6555, 0.3342, 0.9596], ["O", 0.6531, 0.1836, 0.6917], ["N", 0.2288, 0.7892, 0.8627], ["Ga", 0.2654, 0.8404, 0.825], ["Ga", 0.1654, 0.4852, 0.6672], ["O", 0.314, 0.1702, 0.9633], ["O", 0.8151, 0.6739, 0.8502], ["Ga", 0.3917, 0.9871, 0.7328], ["N", 0.3266, 0.9589, 0.6929], ["O", 0.1693, 0.6453, 0.9171], ["N", 0.4444, 0.5595, 0.8066], ["Ga", 0.7192, 0.3184, 0.723], ["O", 0.4531, 0.2759, 0.693], ["O", 0.6863, 0.4477, 0.7412], ["O", 0.3463, 0.168, 0.6439], ["Ga", 0.3482, 0.3401, 0.9462], ["O", 0.8292, 0.506, 0.9041], ["N", 0.9885, 0.7934, 0.9098], ["Ga", 0.4819, 0.7253, 0.7872], ["O", 0.2535, 0.5249, 0.8636], ["O", 0.0167, 0.9773, 0.9598], ["N", 0.6574, 0.8771, 0.78], ["Ga", 0.1542, 0.8759, 0.8853], ["O", 0.8631, 0.3136, 0.8546], ["Ga", 0.2306, 0.5572, 0.7343], ["O", 0.0109, 0.4924, 0.9606], ["O", 0.8766, 0.9801, 0.9022], ["Hf", 0.3, 0.2947, 0.6694], ["O", 0.1724, 0.3356, 0.6439], ["Hf", 0.1289, 0.4476, 0.9328], ["Hf", 0.9983, 0.3945, 0.779], ["Ga", 0.1463, 0.952, 0.7066], ["O", 0.4401, 0.7856, 0.9084], ["O", 0.1181, 0.5936, 0.761], ["O", 0.0104, 0.4845, 0.6438], ["O", 0.6857, 0.3352, 0.6423], ["Hf", 0.2101, 0.1236, 0.8327], ["Hf", 0.512, 0.669, 0.9334], ["Ga", 0.8173, 0.6667, 0.8897], ["O", 0.3235, 0.0227, 0.8138], ["O", 0.3043, 0.2299, 0.7954], ["N", 0.1315, 0.2356, 0.8559], ["O", 0.6733, 0.3753, 0.8474], ["Ga", 0.283, 0.6851, 0.8832], ["O", 0.16, 0.8022, 0.9607], ["Ga", 0.3204, 0.7854, 0.6791], ["Hf", 0.5009, 0.6383, 0.667], ["Hf", 0.67, 0.0011, 0.6674], ["O", 0.0834, 0.7584, 0.8076], ["O", 0.8224, 0.262, 0.7454], ["O", 0.2028, 0.892, 0.7446], ["Hf", 0.6242, 0.5246, 0.8322], ["O", 0.742, 0.6648, 0.7981], ["O", 0.4941, 0.5035, 0.8615], ["Ga", 0.2905, 0.5578, 0.8246], ["O", 0.3238, 0.4934, 0.9161], ["Ga", 0.41, 0.4125, 0.7825], ["O", 0.3606, 0.203, 0.8631], ["O", 0.1099, 0.3633, 0.7453], ["Ga", 0.4496, 0.1753, 0.791], ["N", 0.4668, 0.3455, 0.9144], ["O", 0.8323, 0.4728, 0.6977], ["O", 0.5051, 0.8188, 0.6923], ["Ga", 0.3562, 0.2519, 0.7283], ["O", 0.9862, 0.9495, 0.8042], ["N", 0.0818, 0.9523, 0.8583], ["Hf", 0.8042, 0.6391, 0.7152], ["O", 0.7915, 0.9989, 0.6999], ["O", 0.1962, 0.6167, 0.6996], ["Ga", 0.4652, 0.1323, 0.6712], ["Ga", 0.4346, 0.1724, 0.8998], ["O", 0.8104, 0.1629, 0.6439], ["O", 0.8504, 0.6919, 0.6413], ["Ga", 0.7597, 0.3026, 0.8211], ["Hf", 0.7214, 0.0891, 0.7735], ["O", 0.4153, 0.6852, 0.7467], ["Hf", 0.9811, 0.6416, 0.9377], ["N", 0.4976, 0.5089, 0.9615], ["N", 0.296, 0.9905, 0.9141], ["N", 0.1701, 0.1504, 0.7078], ["Hf", 0.9954, 0.1841, 0.7195], ["O", 0.625, 0.1971, 0.9037], ["O", 0.3957, 0.4137, 0.7446], ["N", 0.8251, 0.647, 0.9588], ["O", 0.5065, 0.0134, 0.6457], ["N", 0.6747, 0.6656, 0.9124], ["Ga", 0.0476, 0.3479, 0.8585], ["Ga", 0.6623, 0.182, 0.9435], ["Hf", 0.8575, 0.8392, 0.6643], ["O", 0.6732, 0.8245, 0.9585], ["O", 0.6708, 0.666, 0.6885], ["O", 0.4352, 0.1594, 0.7494], ["N", 0.6653, 0.8354, 0.6456], ["Hf", 0.331, 0.3659, 0.8831], ["Ga", 0.9745, 0.8151, 0.8303], ["O", 0.348, 0.7415, 0.8096], ["Hf", 0.3419, 0.847, 0.9378], ["O", 0.9088, 0.6943, 0.7566], ["N", 0.9651, 0.8153, 0.6987]]}, "definitions": "The barrier for holes is the channel's valence edge less the insulator's, and that for electrons is the insulator's conduction edge less the channel's. By our own rule, the glass's valence edge passes over one filled level for every 20 anions, which in oxides usually puts it 0.2 to 0.7 eV under the highest, and with nitrogen can put it further. Its conduction edge passes over up to as many empty levels that are spread over fewer than ten atoms.", "run_times": ["r²SCAN and HSE06 on the channel's crystal (4 atoms): 11 s on 16 vCPUs (Intel Xeon).", "melt, quench and vibrations of the glass with PET-MAD, 6 runs (115 atoms): 1,397 to 2,280 s each on 4 vCPUs (AMD EPYC, Intel Xeon).", "r²SCAN relaxation of the glass in the DFT code, 6 runs (115 atoms): 350 to 626 s each on 16 vCPUs (Intel Xeon).", "levels of the glass in the DFT code, once with HSE06 and twice with dielectric-dependent PBE0, 6 runs (115 atoms): 727 to 950 s each on 16 vCPUs (Intel Xeon).", "melt and quench of the insulator on the channel with PET-MAD, 10 runs (296 atoms): 914 to 2,823 s each on 16 vCPUs (AMD EPYC, Intel Xeon).", "r²SCAN relaxation of the stack in the DFT code, 10 runs (386 atoms): 538 to 1,418 s each on 16 vCPUs (Intel Xeon)."]}